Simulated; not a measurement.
{"formula": "V5Mo4Mn", "space_group": "P4/mmm", "property": "optical response and colour of a metal", "method": {"name": "r²SCAN", "program": "dft", "known_error": "In our tests on 21 metals, its reflectance near 633 nm missed the measured one by 4 percentage points in the median, but by 19 to 28 in copper, TiN and AuAl₂, and in an earlier test by 38 in VN."}, "notes": ["The spectrum is that of independent particles, without local fields or spin–orbit coupling. The free electrons' damping isn't calculated, but taken as 0.1 eV. The transitions between bands are smeared by 0.1 eV, and their lifetimes, which would smooth peaks and dips, are left out.", "A reflectance is a flat surface's at normal incidence, and the colour is that of its mirror reflection in daylight. They and ε are means over polarisations. The film is free-standing and has that mean ε, and the sunlight is AM1.5G. The sphere is far smaller than the wavelength, and a value for a range is a mean over photon energy. The dip is the lowest clear local minimum from 390 to 750 nm, and its place is only rough.", "These are the figures of the magnetic order that is given, and can change much with that order. The plasma energy and colour can be far off if the moments are false.", "The lowest plasmon is taken as the first energy at which ε₁ rises through zero with an ε₂ under 2, or under 5 if that zero is sharp. The strongest peak of energy loss can lie far higher. Over 8 eV ε₁ often grazes zero, so the plasmon can be many eV wide, and another zero could have counted. Its energy hasn't been tested against measurement.", "The remaining notes are on the crystal's structure and ground state.", "r²SCAN can give a metal moments that are too large, or that the real one lacks, and can choose the wrong order."], "values": {"unscreened_plasma_energy_of_free_electrons_eV": 5.66, "least_unscreened_plasma_energy_over_polarisations_eV": 4.21, "polarisation_of_plasmon_and_onset": "across c", "lowest_plasmon_eV": 11.32, "interband_onset_eV": null, "reflectance_percent": {"450 nm": 55, "550 nm": 59, "633 nm": 59, "650 nm": 59}, "permittivity_at_633_nm": {"ε1": -0.16, "ε2": 28}, "dip_in_reflectance": {"wavelength_nm": 420, "reflectance_percent": 54}, "interband_ε2": {"0.5 eV": 112, "0.75 eV": 58, "1 eV": 40, "1.25 eV": 41, "1.5 eV": 32, "2 eV": 28, "3 eV": 23, "5 eV": 14}, "plasmonic_quality_−ε1/ε2_at_633_nm": 0.01, "colour_CIELAB": {"L*": 81, "a*": -1, "b*": 3, "C*": 3}, "sunlight_absorbed_by_an_opaque_piece_percent": 35, "daylight_through_a_10_nm_film_percent": 15, "width_of_hyperbolic_range_eV": 0.0, "absorption_of_a_small_sphere_in_water_um2_per_um3": {"400 to 700 nm": 10, "700 to 1350 nm": 3.9}, "mean_interband_ε2_from_800_to_2500_nm": 51}, "structure": {"cell": {"a": 3.05, "c": 15.211}, "sites": [["V", "1a", 0, 0, 0], ["V", "2g", 0, 0, 0.2016], ["V", "2g", 0, 0, 0.4015], ["Mo", "2h", 0.5, 0.5, 0.1007], ["Mo", "2h", 0.5, 0.5, 0.3024], ["Mn", "1d", 0.5, 0.5, 0.5]], "relaxed_in": "r²SCAN", "starting_structure": "a calculated one from the Alexandria database"}, "ground_state": {"method": "r²SCAN", "program": "dft", "energy_above_hull_meV_per_atom": 22, "magnetic_order": "ferrimagnetic"}, "notes_on_the_results": {"notes": ["The free electrons' plasma energy is 5.66 eV (6.3 across c and 4.2 along c). The plasmon is given for light polarised across c, where the crystal conducts best. That polarisation's ε₁ first rises through zero at 2.04 eV, but with an ε₂ of 29 that is too damped to count as a plasmon. The lowest zero that is sharp, or has little loss, is the plasmon at 11.32 eV.", "For light polarised across c, the ε₂ of the transitions between bands is already over 1 at 0.3 eV, the lowest energy that is looked at, so no onset is given. A clear window, in which it stays under 1 just above the plasmon, is looked for only where the plasmon lies under 5 eV.", "The absorption of a small sphere of it in water has no strong, clear peak between 0.5 and 5 eV, but rises to 28 μm² per μm³ by 5 eV. The sphere's plasmon needs ε₁ near −3.5 and a small ε₂.", "From 2.05 eV to 2.60 eV, ε₁ is negative for one polarisation and positive for another, and that is the widest of several such stretches. But to count as hyperbolic it has to be larger in size than ε₂ in both, and no such range is 0.05 eV wide. Within that stretch it comes nearest at 2.36 eV, where ε is −1.2 + 27i across c and 0.81 + 26i along c."]}, "run_times": {"this_property": ["r²SCAN single point with independent-particle optics (10 atoms, 676 k-points, 338-point k-mesh for the optics, 165 bands, k·p interpolation between the k-points, spin-polarised): 66 s on 16 vCPUs (AMD EPYC)."]}}